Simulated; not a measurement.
{"formula": "BaCu2F8", "space_group": "C2", "property": "Bader charges", "method": {"name": "r²SCAN, with Bader's analysis of the density", "program": "our DFT code", "known_error": "In our tests on over 100 crystals, our DFT code's and VASP's mean charges of an element differed by 0.01 e in the median, and by about 0.3 e at most, in perchlorates, where our DFT code's match a calculation with all the electrons."}, "notes": ["Sites are numbered by element in the order of the structure's list, and are given only where an element's atoms differ by 0.05 e or more.", "A Bader charge is not an oxidation state: in a salt it's usually smaller, and in an alloy it also counts how the atoms share the space.", "Our own script averages the atoms' charges, and gives any maximum of the density on a bond between two like atoms of a non-metal or metalloid to those atoms.", "The remaining notes are on the crystal's structure and ground state.", "In our tests on oxides and fluorides of Cu or Ag that is beyond divalent, the gap in r²SCAN was typically 45 to 65% narrower than HSE06's, which may itself be too wide."], "caution": "The crystal's structure or ground state is in some doubt; see the notes after the results.", "values": {"mean_charges_e": {"Ba": 1.79, "Cu": 1.61, "F": -0.63}, "charges_of_unlike_sites_e": {"Cu1": 1.64, "Cu2": 1.58}, "mean_basin_volumes_Å3": {"Ba": 24.8, "Cu": 8.5, "F": 15.0}}, "structure": {"cell": {"a": 7.747, "b": 7.661, "c": 6.87, "beta": 123.14}, "sites": [["Ba", "2a", 0, 0, 0], ["Cu", "2b", 0, 0.2176, 0.5], ["Cu", "2b", 0, 0.7172, 0.5], ["F", "4c", -0.0641, 0.7206, 0.2113], ["F", "4c", 0.1285, 0.3803, 0.7123], ["F", "4c", 0.1275, 0.0548, 0.7117], ["F", "4c", 0.235, 0.2106, 0.3934]], "relaxed_in": "r²SCAN", "starting_structure": "a calculated one from the Open Quantum Materials Database"}, "ground_state": {"method": "r²SCAN", "program": "our DFT code", "energy_above_hull_meV_per_atom": 77, "magnetic_order": "none"}, "notes_on_the_results": {"notes": ["The basins leave out 5% of the cell, where the density is under 0.001 electrons per bohr³.", "The remaining notes are on the crystal's structure and ground state.", "The crystal's relaxation moved far from the starting structure.", "Another structure of this formula, one built by analogy with a form of BaAu₂F₈, in space group I-4, lies 14 meV per atom below the crystal."]}, "run_times": {"this_property": ["Our DFT code, r²SCAN single point with Bader charges (11 atoms, 245 k-points): 44 s on 4 vCPUs (Intel Xeon)."]}}